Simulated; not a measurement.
{"property": "XPS core-level shifts at a defect", "host": "rutile SnO₂", "formula": "SnO2", "space_group": "P4_2/mnm", "defect": "F on a site of O next to N on a site of O", "symbol": "F_O–N_O(0)", "charge": 0, "series": ["Core-level shifts of F in rutile SnO₂", "Core-level shifts of N in rutile SnO₂", "Core-level shifts of the host's atoms around a guest on a site of O next to N on a site of O in rutile SnO₂"], "method": "Every value is calculated by DFT, and not measured, in the plane-wave PAW program VASP 6.6.1. The cell has 120 sites, on a lattice from r²SCAN in our DFT code, with one mean-value k-point, a cutoff of 410 eV and the PAW files F, N, O and Sn_d. The start is the lowest state of this charge in an earlier search of many sites, shapes and spins, in r²SCAN and HSE06. Its relaxation is in the meta-GGA r²SCAN, as a closed shell. That state's bonds, charges and core levels are used to choose at most three atoms, within 5.5 Å of the defect. On that structure, r²SCAN, the screened hybrid HSE06 and the GGA PBEsol give each one's binding energy as the difference of two total energies (ΔSCF), without and with a whole core hole. Its electron leaves the cell, the valence electrons relax, and the atoms and the other core electrons are held. The hole has no spin, and there is no spin–orbit coupling. Such an energy holds a constant of the PAW file, so only its shift is given, from a reference in the same supercell. Our own code aligns each cell with the perfect one by its far atoms' core levels, and takes out the potential of a charged defect's images, as Kumagai and Oba's point charges (Phys. Rev. B 89, 195205) in the crystal's calculated static permittivity. Bader charges are from critic2, with the smooth valence density summed in the whole density's basins, so they can differ from all-electron ones. The warm-ups start from neutral atoms' density, which in a charged cell draws a harmless warning from VASP's mixer (BRMIX).", "definitions": "A positive shift is to a higher binding energy. It's that between two peaks of one sample, with one Fermi level, in the limit of few defects. A defect that moves the Fermi level also moves all the peaks together, which isn't counted. A charged defect's own potential is counted, with no screening by free carriers or by a nearby defect of the other sign. The initial-state part is from the Kohn–Sham core level in the ground state, and the screening part is the rest, which is negative where the electrons screen the hole better than at the reference. The final state is the one that an SCF with a closed shell reached, and there are no satellites, widths or intensities. Few atoms lie beside a dilute defect, so a shift doesn't show that its peak could be seen. A small v is a vacancy.", "lab_check": "This method missed its lab check, whose mark was a mean miss of 25%. On 36 shifts of a host's atom with one or two known bonds changed, r²SCAN's mean miss was 0.63 eV, or 56% of the measured shifts' mean size (59% in HSE06 and 52% in PBEsol). Of the 34 that were measured at 0.3 eV or more, it gave 33 the right sign and 1 almost no shift, but it gave the smaller shift of Si–H in silicon the wrong sign. All are lines of O, C, Si, Ge or As, so no metal's line was checked, and none was measured at a lone defect in a bulk crystal. They are of the same bond at a surface, at an interface or in a film, where its strain, screening and charge differ. Our shift was too large in 13 of the 14 where our defect was charged (mostly O–H), and too small in 15 of the 22 where it was neutral. On 6 shifts between two forms of a guest, mostly in heavily doped or implanted samples, r²SCAN's mean miss was 2.55 eV (89%), with every sign right. Most of that miss is from two shifts in SiO₂ between forms of opposite charge, which it made about 2.5 times too large.", "known_error": "In our tests in r²SCAN, a cell about twice as large moved 35 shifts at 16 charged defects by a mean 0.02 eV (1.5% of their mean size) and at most 0.08, and 12 shifts at 6 neutral ones by a mean 0.04 eV (6%) and at most 0.15, at a deep defect in silicon. A cutoff of 600 eV with harder PAW files for the light elements moved 20 shifts by a mean 0.01 eV (0.7%). Like atoms' core levels in the perfect cells differ by up to 0.04 eV, and mostly by under 0.01, so a shift of under 0.1 eV means little. Searching 61 defects again, with three times the random moves, found a lower state at 7 of their 183 stable charges (4%).", "lines": [{"line": "F 1s", "atom": "F1", "which": "the defect's own F", "neighbours_in_r²SCAN": "3 Sn at 2.11 to 2.27 Å and 1 N at 2.68 Å", "Bader_charge_in_r²SCAN_e": -0.8, "against": "the line of F_O(+1) in the same crystal", "shift_eV": {"r²SCAN": -0.71, "HSE06": -0.72, "PBEsol": -0.67}, "agreement_between_methods": "The three methods agree on the sign. They span 0.05 eV, or 7% of their mean size.", "parts_in_r²SCAN_eV": {"initial_state": -0.71, "screening": 0.0}, "alignment_and_images_included_in_r²SCAN_eV": -0.3, "reference_sites_in_r²SCAN": [{"neighbours": "3 Sn at 2.20 to 2.21 Å and 1 O at 2.60 Å", "Bader_charge_e": -0.79}]}, {"line": "N 1s", "atom": "N2", "which": "the defect's own N", "neighbours_in_r²SCAN": "3 Sn at 2.00 to 2.03 Å", "Bader_charge_in_r²SCAN_e": -1.54, "against": "the line of N_O(-1) in the same crystal", "shift_eV": {"r²SCAN": 0.78, "HSE06": 0.8, "PBEsol": 0.74}, "agreement_between_methods": "The three methods agree on the sign. They span 0.06 eV, or 8% of their mean size.", "parts_in_r²SCAN_eV": {"initial_state": 0.76, "screening": 0.02}, "alignment_and_images_included_in_r²SCAN_eV": 0.32, "reference_sites_in_r²SCAN": [{"neighbours": "3 Sn at 2.00 to 2.01 Å", "Bader_charge_e": -1.56}]}, {"line": "Sn 3d", "atom": "Sn3", "which": "the Sn whose bonds the defect changes most, or one of several such, which is on or near a site of its own, 2.0 Å from the nearest part of the defect", "neighbours_in_r²SCAN": "1 N at 2.00 Å, 4 O at 2.03 to 2.08 Å and 1 F at 2.27 Å", "Bader_charge_in_r²SCAN_e": 2.48, "against": "the line of Sn in the perfect crystal", "shift_eV": {"r²SCAN": -0.12, "HSE06": -0.13, "PBEsol": -0.11}, "agreement_between_methods": "The three methods agree on the sign. They span 0.02 eV, or 17% of their mean size.", "parts_in_r²SCAN_eV": {"initial_state": -0.03, "screening": -0.09}, "alignment_and_images_included_in_r²SCAN_eV": 0.01, "reference_sites_in_r²SCAN": [{"neighbours": "6 O at 2.06 to 2.07 Å", "Bader_charge_e": 2.58}]}], "structure_in_r²SCAN": {"shape": "One F lies on a 3-fold site of O, with 3 Sn at 2.11 to 2.27 Å and 1 N at 2.68 Å. One N lies on a 3-fold site of O, with 3 Sn at 2.00 to 2.03 Å. Those two atoms are 2.68 Å apart.", "largest_force_eV_per_Å": 0.03, "triplet_above_the_closed_shell_at_this_structure_and_k_point_eV": 1.95, "nearest_and_most_shifted_atoms": {"columns": "atom, x, y and z (Å from the defect's middle), Bader charge (e), and initial-state shift (eV; F 1s, N 1s, O 1s and Sn 3d) from its own site in the perfect crystal, or for one of the defect's own atoms from its reference", "rows": ["F1 -0.948 -0.949 0.000 -0.80 -0.71", "N2 0.948 0.950 0.000 -1.54 +0.76", "Sn3 0.154 0.151 -1.648 +2.48 -0.03", "Sn4 0.153 0.151 1.648 +2.48 -0.03", "Sn5 2.388 2.386 0.000 +2.51 -0.29", "Sn6 -2.439 -2.445 0.000 +2.59 +0.32", "O7 -1.409 -3.252 1.576 -1.28 +0.16", "O8 -1.409 -3.252 -1.577 -1.28 +0.16", "O9 -3.253 -1.417 1.577 -1.28 +0.16", "O10 -3.253 -1.417 -1.577 -1.28 +0.16", "O11 -1.456 1.455 -1.615 -1.29 -0.05", "O12 -1.457 1.455 1.615 -1.29 -0.05", "O13 1.466 -1.453 1.616 -1.29 -0.05", "O14 1.467 -1.453 -1.616 -1.29 -0.05", "O15 1.523 3.376 -1.631 -1.29 -0.14", "O16 3.376 1.520 -1.630 -1.29 -0.14", "O17 1.523 3.376 1.630 -1.29 -0.14", "O18 -3.859 -3.841 0.000 -1.29 +0.18"]}, "references": {"F_O(+1)": "One F lies on a 3-fold site of O, with 3 Sn at 2.20 to 2.21 Å and 1 O at 2.60 Å.", "N_O(-1)": "One N lies on a 3-fold site of O, with 3 Sn at 2.00 to 2.01 Å."}, "primitive_cell_Å": ["0.0000 0.0000 3.2007", "4.7596 0.0000 0.0000", "0.0000 4.7596 0.0000"], "supercell_matrix": [[-2, 2, -1], [2, -1, -2], [-2, -2, 1]], "nearest_image_Å": 12.4}, "run_times": ["r²SCAN relaxation in VASP, with core levels and a triplet's single point, 3 runs (120 atoms): 454 to 746 s each on 16 vCPUs (AMD EPYC, Intel Xeon).", "r²SCAN relaxation of the perfect cell in VASP, with core levels (120 atoms): 275 s on 16 vCPUs (AMD EPYC).", "r²SCAN single point in VASP, and its Bader charges in critic2, 4 runs (120 atoms): 168 to 222 s each on 16 vCPUs (AMD EPYC, Intel Xeon).", "r²SCAN single points without a core hole and with each, in VASP, from a semilocal warm-up, 5 runs (120 atoms): 376 to 611 s each on 16 vCPUs (AMD EPYC, Intel Xeon).", "HSE06 single point without a core hole, in VASP, from a semilocal warm-up, 4 runs (120 atoms): 678 to 1,169 s each on 16 vCPUs (AMD EPYC).", "HSE06 single point with a core hole, in VASP, from a semilocal warm-up, 7 runs (120 atoms): 628 to 1,626 s each on 16 vCPUs (AMD EPYC).", "PBEsol single points without a core hole and with each, in VASP, from a semilocal warm-up, 5 runs (120 atoms): 220 to 432 s each on 16 vCPUs (AMD EPYC).", "PBEsol single point without a core hole, in VASP, from a semilocal warm-up (120 atoms): 95 s on 16 vCPUs (Intel Xeon)."]}